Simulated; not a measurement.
{"material": "amorphous Si₆₈B₂₂Mg₁₀ oxide", "family": "silicate glasses and oxynitrides", "design": {"base": "Si", "second": "Mg", "second_percent": 10, "third": "B", "third_percent": 22, "fourth": null, "fourth_percent": 0, "nitrogen": 0}, "nominal_atomic_percent": {"B": 7.89, "Mg": 3.58, "O": 64.16, "Si": 24.37}, "method": "One cell of this glass, which learned potentials quenched from the melt and DFT then relaxed. One cell's values scatter about the glass's. Springs kept the hot anions from pairing. So fast a quench leaves more disorder than a real glass has, and the composition may really crystallise or unmix. VASP then calculated the cells in r²SCAN+rVV10 at one k-point, without spin. A cell counts as relaxed if no force is over 0.15 eV/Å. A learned potential proposes how the ions follow a strain or a field, and directions in which it slides are pinned. That can leave one cell's modulus a fifth too high. The moduli are Voigt's averages, an upper bound. Neighbours are counted within 1.32 times the cation's usual distance to its three nearest anions, and their means are over the cations. The mean bond length averages each kind of bond's median. The formation energy is from the elements' crystals and molecules, whose runs had their own cutoff and k-meshes, with no correction. The electrons' responses are plain r²SCAN's. The spectrum is of independent electrons on a finer mesh, with the empty bands raised by HSE06's shift. Tauc's line is fitted where α is 30,000 to 200,000 per cm, and no gap is given where it ends well below the cells' lowest transitions. The index is at 633 nm, from ε∞ in a finite field, with that spectrum's dispersion.", "check_against_measurements": {"summary": "Against measurements on dense films and bulk glasses of oxides and oxynitrides, this method's mean error, and its root-mean-square error in a change, were: density 1% low and 5% (45 cases); Young's modulus 18% low and 21% (29 cases); index 1% high and 3% (34 cases); dielectric constant κ 3% low and 37% (76 cases); Tauc gap 13% low and 23% (31 cases, and 1 with no value). Over amorphous materials of all sorts, they were 1% high and 2% for 50 bond lengths, and 1% high and 13% for 53 coordination numbers. No formation energy or thermal conductivity was compared.", "properties": {"density": {"bar": "met", "least_change_taken_as_resolved": "12%"}, "Young's modulus": {"bar": "missed, with an error in a change of 21% (23% among films), against a bar of 11% and 64% for predicting no change", "least_change_taken_as_resolved": "26%"}, "refractive index": {"bar": "missed, with an error in a change of 4.1% among films, against a bar of 3.5% and 19% for predicting no change", "least_change_taken_as_resolved": "7%"}, "dielectric constant κ": {"bar": "missed, with an error in a change of 37% (45% among films), against a bar of 15% and 90% for predicting no change", "least_change_taken_as_resolved": "57%"}, "Tauc gap": {"bar": "missed, with an error in a change of 23%, against a bar of 9% and 39% for predicting no change", "least_change_taken_as_resolved": "26%"}, "mean bond length": {"bar": "missed, with an error in a change of 2.7% among films, against a bar of 2% and 22% for predicting no change", "least_change_taken_as_resolved": "4%"}, "mean coordination number": {"bar": "missed, with an error in a change of 13% (15% among films), against a bar of 10% and 69% for predicting no change", "least_change_taken_as_resolved": "17%"}}}, "caution": "Some of these results are doubtful; see the notes after them.", "atoms_in_the_cell": {"B": 8, "Mg": 3, "O": 65, "Si": 25}, "density_g_per_cm3": 2.427, "youngs_modulus_gpa": 68.201, "mean_coordination": 3.806, "mean_bond_length_angstrom": 1.621, "formation_energy_ev_per_atom": -2.862, "static_dielectric_constant": 4.744, "refractive_index": 1.526, "tauc_gap_ev": 7.429, "bulk_modulus_gpa": 45.677, "shear_modulus_gpa": 27.255, "electronic_dielectric_constant": 2.302, "hse06_gap_between_levels_at_gamma_ev": 6.192, "failures": [], "structure_from_the_learned_potential": {"cubic_cell_side_angstrom": 10.939, "positions_angstrom": {"B": [[1.739, 6.219, 1.578], [8.984, 1.53, 5.26], [10.351, 0.453, 1.333], [2.451, 0.234, 9.282], [6.627, 3.261, 1.029], [6.77, 1.675, 9.984], [5.091, 6.648, 10.551], [4.855, 4.319, 2.396]], "Mg": [[0.747, 9.382, 0.674], [4.721, 8.206, 4.158], [6.377, 8.491, 7.111]], "O": [[3.018, 5.744, 7.558], [5.097, 0.783, 6.792], [9.165, 2.469, 6.23], [7.091, 0.895, 1.905], [5.057, 10.302, 2.363], [8.497, 4.997, 10.586], [3.842, 7.849, 2.56], [4.507, 1.123, 4.174], [4.775, 3.834, 7.885], [10.419, 9.43, 7.158], [5.358, 3.715, 1.267], [9.301, 0.228, 5.525], [8.352, 8.994, 9.209], [1.226, 10.693, 8.853], [2.581, 5.157, 5.003], [9.639, 6.518, 8.874], [2.387, 5.483, 0.622], [6.694, 9.735, 0.317], [7.642, 7.098, 6.682], [8.881, 8.704, 4.957], [6.195, 9.28, 5.259], [1.122, 0.968, 5.239], [1.609, 7.55, 1.299], [1.531, 3.03, 0.745], [2.616, 10.416, 3.495], [4.172, 7.55, 10.939], [8.973, 7.473, 0.254], [7.532, 9.523, 2.888], [6.232, 10.068, 8.563], [7.58, 3.297, 2.031], [9.902, 10.2, 0.992], [2.706, 9.646, 0.622], [0.411, 9.544, 4.729], [5.041, 5.56, 5.927], [1.359, 5.611, 2.742], [8.421, 1.877, 4.07], [7.211, 4.544, 7.04], [5.608, 5.157, 3.145], [0.651, 3.269, 6.558], [5.569, 1.47, 9.351], [2.775, 9.994, 6.017], [4.769, 5.691, 9.634], [3.307, 7.539, 5.575], [5.628, 3.001, 5.56], [0.828, 0.575, 1.269], [1.827, 8.336, 7.75], [3.319, 1.356, 1.793], [7.785, 0.728, 9.88], [3.583, 10.76, 8.652], [7.83, 5.28, 4.628], [6.405, 6.679, 0.06], [6.625, 7.378, 3.812], [7.954, 5.956, 2.07], [3.104, 2.411, 6.011], [10.918, 8.643, 9.661], [4.533, 8.455, 7.569], [2.638, 4.023, 9.462], [9.674, 1.566, 1.785], [3.565, 4.088, 2.749], [9.654, 5.146, 6.339], [6.95, 2.767, 10.743], [1.441, 3.183, 3.995], [2.505, 1.2, 10.213], [9.753, 3.788, 8.481], [0.214, 4.877, 10.334]], "Si": [[9.451, 7.899, 9.712], [8.253, 1.879, 2.467], [3.16, 8.644, 6.863], [3.788, 4.844, 8.69], [3.232, 8.243, 1.153], [5.708, 4.22, 6.617], [5.082, 0.305, 8.328], [2.056, 1.506, 0.791], [3.869, 0.339, 2.904], [7.333, 10.104, 9.81], [9.979, 9.71, 5.597], [1.742, 10.461, 4.854], [6.608, 10.312, 1.84], [10.039, 3.666, 6.878], [9.749, 5.008, 9.545], [8.1, 5.666, 6.206], [2.243, 4.523, 3.56], [1.575, 2.502, 5.472], [1.674, 4.308, 10.724], [3.475, 5.969, 6.029], [7.037, 5.859, 3.38], [0.648, 9.29, 8.282], [7.903, 6.258, 0.501], [7.39, 8.767, 4.313], [4.564, 1.787, 5.637]]}}, "structure_relaxed_by_dft": {"cubic_cell_side_angstrom": 10.917, "positions_angstrom": {"B": [[1.73, 6.224, 1.58], [8.965, 1.514, 5.258], [10.318, 0.458, 1.319], [2.445, 0.242, 9.255], [6.604, 3.263, 1.018], [6.765, 1.685, 9.947], [5.082, 6.651, 10.522], [4.824, 4.313, 2.383]], "Mg": [[0.747, 9.372, 0.695], [4.705, 8.192, 4.148], [6.367, 8.472, 7.095]], "O": [[3.01, 5.728, 7.546], [5.096, 0.769, 6.754], [9.149, 2.456, 6.226], [7.07, 0.896, 1.908], [5.045, 10.266, 2.348], [8.475, 4.987, 10.576], [3.832, 7.82, 2.547], [4.521, 1.128, 4.144], [4.766, 3.819, 7.871], [10.393, 9.394, 7.151], [5.332, 3.717, 1.25], [9.275, 0.21, 5.524], [8.345, 8.977, 9.19], [1.224, 10.672, 8.822], [2.588, 5.138, 4.99], [9.621, 6.502, 8.855], [2.382, 5.489, 0.624], [6.678, 9.724, 0.304], [7.637, 7.088, 6.677], [8.865, 8.669, 4.942], [6.173, 9.262, 5.247], [1.122, 0.956, 5.237], [1.599, 7.558, 1.293], [1.521, 3.029, 0.758], [2.621, 10.388, 3.497], [4.167, 7.562, 10.902], [8.964, 7.461, 0.265], [7.52, 9.49, 2.873], [6.226, 10.051, 8.531], [7.548, 3.3, 2.032], [9.869, 10.178, 0.982], [2.704, 9.654, 0.626], [0.415, 9.508, 4.721], [5.043, 5.553, 5.922], [1.341, 5.613, 2.742], [8.414, 1.86, 4.06], [7.213, 4.537, 7.051], [5.574, 5.149, 3.141], [0.661, 3.257, 6.558], [5.564, 1.477, 9.31], [2.771, 9.972, 6.023], [4.758, 5.679, 9.621], [3.3, 7.525, 5.562], [5.641, 3.001, 5.545], [0.822, 0.568, 1.266], [1.826, 8.304, 7.746], [3.313, 1.357, 1.79], [7.781, 0.735, 9.843], [3.581, 10.741, 8.63], [7.803, 5.256, 4.629], [6.397, 6.687, 0.055], [6.599, 7.358, 3.815], [7.922, 5.945, 2.073], [3.111, 2.408, 5.979], [10.906, 8.623, 9.656], [4.532, 8.412, 7.567], [2.632, 4.01, 9.454], [9.646, 1.581, 1.76], [3.536, 4.078, 2.734], [9.652, 5.132, 6.32], [6.939, 2.773, 10.713], [1.416, 3.174, 3.988], [2.493, 1.207, 10.188], [9.732, 3.776, 8.472], [0.209, 4.875, 10.329]], "Si": [[9.439, 7.882, 9.699], [8.233, 1.888, 2.463], [3.159, 8.617, 6.861], [3.782, 4.828, 8.678], [3.23, 8.242, 1.142], [5.711, 4.214, 6.613], [5.075, 0.309, 8.294], [2.05, 1.504, 0.789], [3.867, 0.332, 2.89], [7.326, 10.092, 9.779], [9.958, 9.674, 5.589], [1.742, 10.428, 4.854], [6.598, 10.288, 1.831], [10.025, 3.651, 6.872], [9.727, 4.994, 9.535], [8.096, 5.654, 6.201], [2.22, 4.513, 3.553], [1.574, 2.491, 5.464], [1.67, 4.306, 10.713], [3.474, 5.955, 6.019], [7.006, 5.837, 3.384], [0.646, 9.263, 8.271], [7.885, 6.254, 0.506], [7.373, 8.743, 4.303], [4.574, 1.789, 5.608]]}}, "notes_on_the_results": {"known_limit": "Over the 6 cells of amorphous Si₆₈B₂₂Mg₁₀ oxide, 3 of the 48 B atoms have only two neighbours. The learned potential's fast quench often leaves such atoms, so boron's coordination here, and the properties that depend on it, needn't be a real glass's."}, "run_times": ["melt and quench on the learned potential PET-MAD-S 1.6 (with VASP's single points, to correct its pressure), 6 runs (100 to 103 atoms): 2,896 to 5,176 s each on 4 vCPUs (AMD EPYC, Intel Xeon).", "r²SCAN+rVV10 relaxation in VASP, 6 runs (100 to 103 atoms): 237 to 865 s each on 16 vCPUs (AMD EPYC).", "r²SCAN response to a field in VASP, 4 runs (100 to 101 atoms): 877 to 1,529 s each on 16 vCPUs (AMD EPYC).", "r²SCAN response to a field in VASP (again, by damped steps, as the Born charges had missed their sum rule), 2 runs (100 atoms): 1,401 to 1,420 s each on 16 vCPUs (AMD EPYC).", "r²SCAN+rVV10 force constants in VASP, 4 runs (100 to 101 atoms): 401 to 735 s each on 16 vCPUs (AMD EPYC).", "r²SCAN+rVV10 elastic constants in VASP, 6 runs (100 to 103 atoms): 669 to 1,370 s each on 16 vCPUs (AMD EPYC).", "HSE06 levels in VASP, 4 runs (100 to 101 atoms): 94 to 165 s each on 16 vCPUs (AMD EPYC, Intel Xeon).", "r²SCAN optical spectrum in VASP, 4 runs (100 to 101 atoms): 398 to 661 s each on 16 vCPUs (AMD EPYC, Intel Xeon)."]}